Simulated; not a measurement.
{"formula": "ZnRh2Se4", "space_group": "Fd-3m", "property": "point defect", "of": {"defect": "F on Se's site"}, "method": {"name": "HSE06 supercell at one k-point, with the atoms held where r²SCAN left them after a search in PBEsol, and corrected for its size", "program": "VASP 6.6.1, with our DFT code for the band gap and the permittivities, and pydefect 0.10.1 for the correction"}, "notes": ["Charges from +1 to −1 were calculated, in a supercell of 56 atoms whose images lie 10.5 Å apart. There, at one mean-value k-point, away from Γ, VASP relaxed eleven defect structures with PBEsol, and then, with r²SCAN, the best at each charge that the defect held. A relaxation stops, often at its first step in the second functional, once it is predicted to gain under 4 meV more in the first or 8 meV in the second, and that gain is counted. One that runs out of steps may have up to 50 meV left. The size correction (after Kumagai and Oba) uses a static permittivity of 15.4.", "Only the nearest neighbours are listed, so longer bonds may be left out."], "caution": "Some of these results are doubtful; see the notes after them.", "values": {"host_band_gap_eV": 1.33, "stable_charges": [1, 0], "further_charges_may_be_stable": true, "transition_levels": [{"charges": "+1/0", "above_valence_band_eV": null, "below_conduction_band_eV": null}]}, "structure": {"origin_choice": 2, "cell": {"a": 10.454}, "sites": [["Zn", "8a", 0.125, 0.125, 0.125], ["Rh", "16d", 0.5, 0.5, 0.5], ["Se", "32e", 0.2623, 0.2623, 0.2623]], "relaxed_in": "r²SCAN", "starting_structure": "a calculated one, made by putting other elements into a structure from the Materials Project or the Crystallography Open Database and relaxing it with the learned potential PET-OMat"}, "ground_state": {"method": "r²SCAN", "program": "our DFT code", "energy_above_hull_meV_per_atom": 5, "magnetic_order": "none"}, "notes_on_the_results": {"notes": ["VASP then ran HSE06 on three of the defect's structures and on the perfect cell, with the atoms held. Those are the states that were stable in r²SCAN or might become so, and the hybrid hasn't tested any other charge. The valence-band top is the perfect cell's highest level, moved by r²SCAN's step from its k-point to the true top, and the gap of 1.3 eV is HSE06's by our DFT code.", "A carrier that is widely spread in r²SCAN isn't shown to be localised in the hybrid. In so small a cell its exchange with itself and the size correction then make its level too deep, so that isn't settled.", "As the Fermi level rises through the gap, the defect's charge goes from +1 to 0. (+1/0) isn't settled, and came out 0.82 eV above the valence-band top and 0.51 eV below the conduction-band bottom. No negative state was found to be stable in the gap (though the crossing (0/−1) lies only 0.04 eV inside the conduction band).", "Counting from the valence-band top, the study from r²SCAN's energies, in the same gap, has (+1/0) at 1.08 eV.", "At a charge of +1, it has 1 Zn at 1.96 Å and 3 Rh at 2.65 to 2.69 Å, where Se had 1 Zn at 2.49 Å and 3 Rh at 2.49 Å, and lies 0.4 Å off the site. At a charge of 0, with one unpaired electron and 74% of the atoms' spin on three Rh, it has 1 Zn at 1.93 Å and 1 Rh at 2.68 Å, where Se had 1 Zn at 2.49 Å and 3 Rh at 2.49 Å (of which 2 Rh are now 2.71 to 2.74 Å away), and lies 0.4 Å off the site.", "This method has missed carriers that trap themselves on low-spin Co in its oxides, so it may miss one on Rh here, and a level near a band edge may in truth be deeper. At a charge of −1 the extra electrons spread widely from each of the search's usual starting structures that settled in PBEsol, whose conduction band lies too low. So four distorted starting structures were relaxed again at a k-point where that band lies 0.30 eV higher. The lowest structure that kept those electrons localised gave no such state back at the usual k-point, with its atoms held. A DX centre isn't ruled out.", "The remaining notes are on the crystal's structure and ground state.", "At its size, the gap in r²SCAN is typically 20 to 40% too narrow, by our tests, and can be under half the real one."], "on_the_method": {"known_error": "Twenty donors' levels were 0.13 eV from measured ones on average, but the eight deeper than 0.1 eV were 0.3 off and the worst 1.2."}}, "run_times": {"this_property": ["Our DFT code, r²SCAN single point (14 atoms, 3×3×3 k-mesh): 6 s on 4 vCPUs (AMD EPYC).", "Our DFT code, HSE06 single point with band energies (14 atoms, 4×4×4 k-mesh, bands at 3 k-points): 89 s on 16 vCPUs (AMD EPYC).", "Our DFT code, r²SCAN single point with band energies (14 atoms, 4×4×4 k-mesh, bands at 4 k-points): 9 s on 4 vCPUs (Intel Xeon).", "Our DFT code, r²SCAN DFPT Γ-point phonons, permittivity and Born charges with their ground state (14 atoms, 5×5×5 k-mesh, further k-points of its own for the field's response): 72 s on 16 vCPUs (AMD EPYC).", "pydefect, finite-size charge corrections, 13 runs: 2 to 3 s each on 4 vCPUs (AMD EPYC), summing to 29 s.", "Its runs, timed or not, include those on the perfect crystal, and the semilocal search for the defect's structures."]}}